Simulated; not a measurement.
{"material": "amorphous Si₀.₈Ta₀.₂O₁.₈N₀.₂ on 4H-SiC", "family": "amorphous insulators on GaN and silicon carbide", "design": {"channel": "4H-SiC", "host": "Si", "guest": "Ta", "share": 0.2, "nitrogen": 0.1}, "what": "one cell of amorphous Si₀.₈Ta₀.₂O₁.₈N₀.₂", "formula": "Ta8N8O72Si32", "method": "Quenched from the melt with the learned potential PET-MAD, which also gave the vibrations, and relaxed with its cell in r²SCAN (our DFT code). The gap with vibrations is from one snapshot, so its difference from the gap at rest is noisy. A gap is at Γ. It passes over one filled level for every 20 anions, and up to as many empty ones that are spread over fewer than ten atoms. The optical permittivity is from r²SCAN in VASP.", "check_against_measurements": {"summary": "Barriers for holes were compared with 18 photoemission values from three groups, mostly of simple oxides on GaN. A change of insulator within one group's values was 0.63 eV off, against 1.03 eV for predicting no change, but among the metal oxides alone it was hardly better than predicting no change. Barriers for electrons failed the same check (1.6 eV off, no better than no change), and oxynitrides, the interface's own dipole and the other properties are unchecked.", "properties": {"barrier for holes": {"bar": "missed, with an error in a change of 0.63 eV, where 0.5 was allowed and predicting no change gives 1.03", "least_change_taken_as_resolved": "0.65 eV"}}, "failed": {"barrier for electrons": "an error in a change of 1.63 eV, against a bar of 0.50 and 1.60 for predicting no change"}}, "known_limit": "Against 12 measured cases on GaN and SiC, ten of this method's conduction edges were within about 0.8 eV, as often high as low. MgO's was about 3 eV too low, and that of an oxide of Al and Ti 1.5 eV too high. So a change in the barrier for electrons between insulators was no better than predicting none.", "caveats": ["By our own rule, a cell is partly crystallised if its cations' strongest Bragg peak is over half a perfect crystal's. Glassy ones have 0.15 to 0.4 of it, and some lie between.", "The hybrid's gaps of these glasses can miss those of real films by about 2 eV either way. Silica's is 9.9 eV against a measured 8.9 (Afanas'ev and Stesmans, 2000), and MgO's barriers on GaN are 2.3 eV for holes and 0.1 for electrons, against a measured 1.2 and 2.8 (Supardan and colleagues, 2019)."], "quench_ps": 13.8, "partly_crystallised": false, "density_g_cm3": 3.397, "optical_permittivity_zz": 2.624, "gap_ev": {"r2scan": 4.407, "hse06": 5.562, "dielectric_dependent_pbe0": 7.563, "dielectric_dependent_pbe0_with_vibrations": 7.161}, "cations": {"Si": {"anions_around": 4.031, "median_bond_angstrom": 1.631}, "Ta": {"anions_around": 5.375, "median_bond_angstrom": 1.936}}, "largest_force_left_ev_angstrom": 0.028, "structure_from_learned_potential": {"lattice_angstrom": [[12.211, 0.0, 0.0], [0.0, 12.211, 0.0], [0.0, 0.0, 12.211]], "sites_fractional": [["O", 0.8922, 0.0601, 0.0697], ["Si", 0.0461, 0.3471, 0.1018], ["Ta", 0.9775, 0.7507, 0.1055], ["Si", 0.4027, 0.132, 0.6637], ["O", 0.5269, 0.0931, 0.3291], ["O", 0.7511, 0.9629, 0.2796], ["O", 0.1365, 0.3712, 0.0096], ["O", 0.7836, 0.7777, 0.3891], ["O", 0.3078, 0.4624, 0.6376], ["Si", 0.2852, 0.9001, 0.6977], ["O", 0.0176, 0.0468, 0.5292], ["Si", 0.1134, 0.4023, 0.3336], ["O", 0.2693, 0.3786, 0.8449], ["N", 0.6549, 0.1239, 0.8934], ["Ta", 0.7003, 0.2229, 0.7731], ["Si", 0.5659, 0.6646, 0.6337], ["O", 0.7797, 0.4341, 0.9463], ["Si", 0.2679, 0.6017, 0.3523], ["O", 0.3302, 0.456, 0.0463], ["Si", 0.5566, 0.1628, 0.2139], ["O", 0.6297, 0.9744, 0.7371], ["O", 0.1677, 0.5183, 0.3611], ["O", 0.5825, 0.7735, 0.7045], ["O", 0.5277, 0.7751, 0.9253], ["O", 0.0875, 0.8113, 0.9993], ["O", 0.9259, 0.3894, 0.0568], ["Ta", 0.7357, 0.0846, 0.0321], ["O", 0.0895, 0.7779, 0.2137], ["Ta", 0.5667, 0.7351, 0.0684], ["N", 0.5129, 0.4386, 0.5618], ["O", 0.4947, 0.4399, 0.1814], ["O", 0.0325, 0.1637, 0.3643], ["Si", 0.1688, 0.7493, 0.5204], ["O", 0.7773, 0.8249, 0.7832], ["O", 0.4676, 0.6233, 0.0884], ["O", 0.4805, 0.2844, 0.4055], ["O", 0.1737, 0.9074, 0.7827], ["O", 0.7176, 0.8699, 0.5714], ["Si", 0.84, 0.8718, 0.3134], ["Ta", 0.0863, 0.9263, 0.9032], ["O", 0.671, 0.7925, 0.1772], ["O", 0.3678, 0.8232, 0.7741], ["O", 0.3229, 0.1269, 0.3996], ["Si", 0.6098, 0.4048, 0.2353], ["Si", 0.5616, 0.0458, 0.8239], ["O", 0.9283, 0.6047, 0.1087], ["Si", 0.9546, 0.1512, 0.4707], ["Si", 0.9821, 0.3931, 0.5372], ["Ta", 0.1849, 0.1359, 0.3302], ["O", 0.6103, 0.4453, 0.3604], ["O", 0.626, 0.685, 0.5155], ["O", 0.4603, 0.421, 0.7762], ["O", 0.8801, 0.7739, 0.9795], ["Si", 0.681, 0.8608, 0.6989], ["O", 0.4768, 0.1302, 0.549], ["O", 0.9422, 0.9336, 0.857], ["Si", 0.2631, 0.3636, 0.9756], ["Si", 0.3588, 0.9024, 0.102], ["O", 0.6479, 0.3539, 0.7205], ["O", 0.586, 0.8591, 0.3868], ["O", 0.6827, 0.2993, 0.4952], ["O", 0.6945, 0.635, 0.0333], ["Si", 0.3408, 0.3748, 0.7335], ["Si", 0.8567, 0.3123, 0.9591], ["O", 0.6274, 0.2733, 0.2287], ["Si", 0.6774, 0.7971, 0.4664], ["Si", 0.7826, 0.2211, 0.5314], ["N", 0.4854, 0.8601, 0.1412], ["O", 0.963, 0.2242, 0.9428], ["O", 0.9314, 0.5117, 0.5754], ["O", 0.4379, 0.6362, 0.6159], ["O", 0.2527, 0.8172, 0.5983], ["O", 0.8816, 0.8196, 0.1983], ["O", 0.6181, 0.5654, 0.7061], ["O", 0.7724, 0.2369, 0.0345], ["Si", 0.0531, 0.5448, 0.6424], ["Si", 0.0458, 0.9437, 0.4466], ["N", 0.6234, 0.0639, 0.1427], ["O", 0.357, 0.0311, 0.0698], ["O", 0.2301, 0.1402, 0.1863], ["O", 0.3237, 0.5813, 0.2313], ["O", 0.3456, 0.2536, 0.6798], ["Si", 0.398, 0.5206, 0.1398], ["O", 0.3306, 0.845, 0.984], ["Si", 0.3338, 0.1554, 0.1031], ["Si", 0.4236, 0.8523, 0.8872], ["O", 0.0455, 0.5827, 0.7636], ["Si", 0.3964, 0.5226, 0.5589], ["N", 0.916, 0.2672, 0.5493], ["Si", 0.9955, 0.1363, 0.0358], ["O", 0.4397, 0.2023, 0.1663], ["O", 0.7456, 0.9384, 0.9663], ["O", 0.7414, 0.1569, 0.6428], ["O", 0.3583, 0.5543, 0.4379], ["Si", 0.1855, 0.8382, 0.2906], ["O", 0.4764, 0.9745, 0.892], ["O", 0.094, 0.4139, 0.6086], ["Si", 0.5607, 0.447, 0.6942], ["O", 0.9368, 0.9313, 0.3738], ["O", 0.1298, 0.6319, 0.5655], ["O", 0.2768, 0.8708, 0.1989], ["O", 0.8239, 0.2823, 0.8276], ["Ta", 0.6058, 0.9166, 0.2415], ["O", 0.8232, 0.1265, 0.4452], ["O", 0.7169, 0.4612, 0.1774], ["Si", 0.8316, 0.8644, 0.8971], ["O", 0.0748, 0.4159, 0.2077], ["O", 0.0378, 0.2168, 0.1333], ["Si", 0.5722, 0.366, 0.4599], ["O", 0.3066, 0.2403, 0.0065], ["O", 0.0622, 0.8298, 0.5107], ["O", 0.5083, 0.146, 0.7533], ["Ta", 0.7959, 0.5264, 0.0648], ["O", 0.1935, 0.2963, 0.3452], ["O", 0.0939, 0.056, 0.9882], ["Si", 0.4495, 0.1565, 0.4246], ["N", 0.3286, 0.0235, 0.676], ["O", 0.0047, 0.3916, 0.4056], ["N", 0.1514, 0.9639, 0.3538], ["N", 0.2248, 0.7348, 0.3847]]}, "structure_after_r2scan": {"lattice_angstrom": [[12.522, 0.099, 0.235], [0.099, 11.654, -0.347], [0.235, -0.347, 12.11]], "sites_fractional": [["O", 0.8762, 0.0451, 0.0563], ["Si", 0.0408, 0.3175, 0.1147], ["Ta", 0.9909, 0.7509, 0.0949], ["Si", 0.4028, 0.1304, 0.6745], ["O", 0.5246, 0.0811, 0.3291], ["O", 0.75, 0.965, 0.2944], ["O", 0.1422, 0.3622, 0.0431], ["O", 0.7851, 0.7623, 0.3707], ["O", 0.2981, 0.4748, 0.6589], ["Si", 0.2873, 0.8943, 0.7061], ["O", 0.0083, 0.0741, 0.5288], ["Si", 0.1206, 0.4036, 0.3406], ["O", 0.2619, 0.3856, 0.864], ["N", 0.6427, 0.1324, 0.9011], ["Ta", 0.6911, 0.2178, 0.7684], ["Si", 0.5559, 0.6708, 0.6231], ["O", 0.8136, 0.4309, 0.9356], ["Si", 0.272, 0.6018, 0.3484], ["O", 0.3295, 0.458, 0.063], ["Si", 0.5544, 0.1591, 0.2182], ["O", 0.6518, 0.9853, 0.7382], ["O", 0.1767, 0.5208, 0.3077], ["O", 0.5693, 0.7946, 0.6858], ["O", 0.5367, 0.7603, 0.9109], ["O", 0.0974, 0.7621, 0.9789], ["O", 0.9307, 0.3668, 0.0635], ["Ta", 0.729, 0.0796, 0.0269], ["O", 0.0958, 0.7754, 0.2055], ["Ta", 0.5791, 0.73, 0.0537], ["N", 0.4972, 0.4369, 0.5718], ["O", 0.5055, 0.4311, 0.1716], ["O", 0.0436, 0.1896, 0.3672], ["Si", 0.1751, 0.7668, 0.521], ["O", 0.761, 0.7935, 0.7737], ["O", 0.4848, 0.6122, 0.0732], ["O", 0.4806, 0.2791, 0.4101], ["O", 0.168, 0.8855, 0.7717], ["O", 0.7273, 0.8599, 0.563], ["Si", 0.8424, 0.8711, 0.3121], ["Ta", 0.0511, 0.8466, 0.8568], ["O", 0.6826, 0.7949, 0.1608], ["O", 0.3633, 0.8078, 0.7759], ["O", 0.3239, 0.1189, 0.4007], ["Si", 0.6125, 0.4067, 0.2358], ["Si", 0.5621, 0.0445, 0.8269], ["O", 0.9336, 0.6036, 0.1043], ["Si", 0.9573, 0.1837, 0.4681], ["Si", 0.979, 0.4343, 0.5667], ["Ta", 0.1915, 0.1389, 0.3331], ["O", 0.5925, 0.4574, 0.362], ["O", 0.6281, 0.6716, 0.5076], ["O", 0.4497, 0.4371, 0.7907], ["O", 0.8987, 0.783, 0.9597], ["Si", 0.6837, 0.857, 0.6903], ["O", 0.4684, 0.119, 0.5521], ["O", 0.9204, 0.9221, 0.8142], ["Si", 0.263, 0.361, 0.9938], ["Si", 0.37, 0.889, 0.107], ["O", 0.6377, 0.3611, 0.7352], ["O", 0.5907, 0.8488, 0.3873], ["O", 0.6798, 0.3225, 0.4933], ["O", 0.7106, 0.6265, 0.0229], ["Si", 0.335, 0.3858, 0.751], ["Si", 0.8644, 0.294, 0.9536], ["O", 0.6295, 0.2688, 0.2377], ["Si", 0.6825, 0.7845, 0.4566], ["Si", 0.7814, 0.248, 0.5263], ["N", 0.494, 0.8492, 0.1455], ["O", 0.9619, 0.1962, 0.9255], ["O", 0.9289, 0.5686, 0.5819], ["O", 0.4309, 0.6484, 0.6043], ["O", 0.271, 0.8231, 0.588], ["O", 0.8944, 0.8365, 0.19], ["O", 0.6011, 0.578, 0.7065], ["O", 0.7723, 0.2362, 0.0325], ["Si", 0.0351, 0.6082, 0.6575], ["Si", 0.0382, 0.9563, 0.452], ["N", 0.6233, 0.0552, 0.1432], ["O", 0.3709, 0.0214, 0.0732], ["O", 0.2346, 0.1411, 0.1867], ["O", 0.3595, 0.5962, 0.2448], ["O", 0.3479, 0.2596, 0.6902], ["Si", 0.4143, 0.5216, 0.1406], ["O", 0.3476, 0.8214, 0.9895], ["Si", 0.342, 0.1518, 0.1073], ["Si", 0.429, 0.8359, 0.8832], ["O", 0.0227, 0.7018, 0.7612], ["Si", 0.3813, 0.5247, 0.5674], ["N", 0.9079, 0.3073, 0.5514], ["Si", 0.9892, 0.0966, 0.0108], ["O", 0.4406, 0.2028, 0.176], ["O", 0.732, 0.9259, 0.9507], ["O", 0.7378, 0.1683, 0.6244], ["O", 0.3282, 0.5409, 0.4505], ["Si", 0.184, 0.8387, 0.2867], ["O", 0.4791, 0.9639, 0.8834], ["O", 0.0567, 0.4671, 0.6731], ["Si", 0.5484, 0.4527, 0.7032], ["O", 0.9314, 0.92, 0.391], ["O", 0.1317, 0.6514, 0.5747], ["O", 0.2833, 0.8687, 0.204], ["O", 0.8164, 0.2596, 0.8233], ["Ta", 0.6125, 0.9136, 0.2449], ["O", 0.8347, 0.159, 0.4295], ["O", 0.7194, 0.4607, 0.1795], ["Si", 0.8244, 0.8548, 0.8767], ["O", 0.0435, 0.3721, 0.239], ["O", 0.0401, 0.1773, 0.1115], ["Si", 0.5639, 0.3731, 0.4608], ["O", 0.3177, 0.2349, 0.0096], ["O", 0.0731, 0.8556, 0.5289], ["O", 0.511, 0.1453, 0.754], ["Ta", 0.8075, 0.5195, 0.0664], ["O", 0.2111, 0.3043, 0.3544], ["O", 0.061, 0.988, 0.9625], ["Si", 0.4459, 0.1482, 0.4291], ["N", 0.3286, 0.0245, 0.7014], ["O", 0.053, 0.4254, 0.4541], ["N", 0.1402, 0.97, 0.3526], ["N", 0.2203, 0.7389, 0.3829]]}, "run_times": ["r²SCAN and HSE06 on the channel's crystal in our DFT code (8 atoms): 8 s on 16 vCPUs (Intel Xeon).", "melt, quench and vibrations of the glass with PET-MAD, 6 runs (120 atoms): 2,368 to 2,620 s each on 4 vCPUs (AMD EPYC).", "r²SCAN relaxation of the glass in our DFT code, 6 runs (120 atoms): 159 to 442 s each on 16 vCPUs (AMD EPYC, Intel Xeon).", "levels of the glass in our DFT code, once with HSE06 and twice with dielectric-dependent PBE0, 6 runs (120 atoms): 275 to 693 s each on 16 vCPUs (AMD EPYC, Intel Xeon).", "melt and quench of the insulator on the channel with PET-MAD, 10 runs (284 atoms): 1,143 to 1,599 s each on 16 vCPUs (AMD EPYC).", "r²SCAN relaxation of the stack in our DFT code, 10 runs (380 atoms): 215 to 979 s each on 16 vCPUs (Intel Xeon)."]}